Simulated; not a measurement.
{"title": "On fluorinated wurtzite ZnO(10-10), with 11.9 F per nm², SiHCl(CH₃)₂ hands one H to one Zn atom, and leaves with one of the surface's halogen atoms", "sort": "barrier of a ligand exchange", "process": "A model of a step in thermal atomic layer etching. Materials and reagents are varied systematically, so this pair needn't be a known or workable etch.", "equation": "F* + SiHCl(CH₃)₂ → H* + SiFCl(CH₃)₂", "notation": "A star marks what is bound to the surface. Each gas is the one written molecule, though some would condense or form dimers, as those of Al and Ga do strongly.", "surface": "fluorinated wurtzite ZnO(10-10), with 11.9 F per nm². The reacting atom is one of the top Zn atoms, chosen for its bonds to F. It starts with 4 F and 1 O as neighbours, of which no F is terminal. Only paths that hand the ligand to that atom were searched.", "series": [{"series": "On fluorides and fluorinated surfaces, SiHCl(CH₃)₂ hands one H to a metal atom, and leaves with one of the surface's halogen atoms", "what_changes": "the surface", "here": "fluorinated wurtzite ZnO(10-10), with 11.9 F per nm²"}, {"series": "On fluorinated wurtzite ZnO(10-10), with 11.9 F per nm², a reagent hands one H to one Zn atom, and leaves with one of the surface's halogen atoms", "what_changes": "the reagent", "here": "SiHCl(CH₃)₂"}], "method": {"slab": "The slab was cut from the bulk crystal, with 4 bilayers, of which the lowest 2 are held. Some of the top layer's O were each exchanged for two F, at places that were sought with the learned potential PET-MAD and ranked in r²SCAN+rVV10. That layer is an oxyfluoride, with about a quarter of the F below the surface. Its back has the same ending, which is held too. For this record DFT relaxed all but the 72 held atoms of the slab's 144 (Zn₆₄O₄₈F₃₂), in a periodic cell of 12.23 by 12.23 Å at 116° (1.34 nm²) that is 30 Å high.", "dft": "Plane-wave PAW DFT, with a cutoff of 570 eV (around which the plane waves fade out), the Γ point alone, Gaussian smearing of 0.02 eV and a dipole correction. Each gas is one molecule in a box, at the same cutoff. Structures were converged on r²SCAN+rVV10's own forces, to 0.03 eV/Å unless a doubt says otherwise, by our optimiser, in which a learned potential only chooses the next point. Each energy is then a single point with a search for lower electronic states, magnetic ones included. The values in HSE06-D3(BJ), rev-vdW-DF2, RPBE and ωB97M-V are such single points on r²SCAN+rVV10's structures, and not those methods' own minima or saddles. RPBE has no dispersion term, so can put a state that dispersion binds, as it does a large adsorbed molecule, far too high.", "search": "Paths were searched with the potential PET-MAD (PET-MAD-S 1.6, learned from r²SCAN without spin), with D3(BJ) added. From 16 choices of reacting atoms it relaxed 220 poses with the bonds half made, tried to climb from 38 of them to saddles, and drove the bonds from 20 other starts, and found 28 paths, repeats included. The choices were of these sorts: Si goes to a bridging F of the same Zn atom; Si goes to a bridging F that isn't bonded to that Zn atom. 7 of the lowest paths were then tried in DFT. The record gives one that runs downhill from the gas if there is one, and otherwise the lowest, preferring those without side reactions. Each saddle has a negative curvature in DFT, and was followed down on both sides. A lower path, or another reaction altogether, may exist. Any barrier between the gas and the path's start wasn't searched for in DFT. Where a path's products lie above its saddle, it was ranked mostly by their energy in the potential. The potential also searched for deeper bound states, from about 30 starts in which the ligand had already passed. In r²SCAN+rVV10, none had a rise to the products over 0.1 eV above the path's largest.", "zero_point_terms": "They are harmonic, from the vibrations of 18 atoms at and around the reacting bonds, with all the others held.", "warnings": "The optimiser's points go through the program's interface for dynamics, which can warn of a trajectory's energy whenever the search jumps to an unrelated structure. A real change of electronic state at a given structure shows against its single point, and is then listed as a doubt."}, "known_errors": ["This sort missed our check against the temperatures at which chlorosilanes begin to exchange Cl for F on fluoride powders, which tests only an order. Over 14 cases, the path's highest point over the free reagent in r²SCAN+rVV10 put 16 of 22 like pairs (73%) in the measured order, where the mark was 75% and chance gives 50%. No other reagent or sort of surface was tested. Si(CH₃)₄, which doesn't react, lay above SiCl₄ on 5 of the 5 fluorides that have both values, where the mark was 5 of 6. No single step's measured barrier was found.", "A search with twice the effort and another seed led DFT to a highest saddle or a product over 0.1 eV lower in 8 of 28 repeated cases (by up to 1.19 eV), and to another sort of outcome in 3. On bare oxides alone, it found a lower one in 4 of 7. A finer k-mesh changed 14 cases' energies by 0.003 eV on average (0.4% of their mean size), and by at most 0.01.", "Molecules and crystals passed our check of the changes between like cases, against measured or tabulated enthalpies, which include the vibrations that these energies lack. r²SCAN+rVV10's mean errors, with their shares of the enthalpies' mean size, were 0.17 eV (5%) for 19 sublimations of halides, 0.10 eV (9%) for 13 gaseous dimers and adducts, 0.31 eV (33%) for 9 gas reactions that each exchange two to four F for Cl (half of it from InF₃ alone) and 0.33 eV (35%) for 4 reactions that form gaseous acetylacetonates. In the first two groups its values mostly lie above the enthalpies. On r²SCAN+rVV10's structures the four shares were 4, 8, 50 and 52% in HSE06-D3(BJ); 11, 10, 39 and 46% in rev-vdW-DF2; 43, 42, 41 and 53% in RPBE; 4, 5, 35 and 24% in ωB97M-V.", "Energies are electronic ones, extrapolated to no smearing, with no zero-point, thermal or entropy terms and no spin–orbit coupling. They hold for this slab and coverage, and the slab's size wasn't varied for this case."], "doubts": ["Some of these results are doubtful; see the notes after them."], "reacting_bonds": {"site_and_mechanism": "Si goes to a bridging F of the same Zn atom", "bonds_to_form": ["H146–Zn131", "Si145–F139"], "bonds_to_break": ["Si145–H146"], "bonds_free_to_break_or_stay": ["F139–Zn131"]}, "outcome": "Two saddles were found on the path. The step's largest rise is from the path's end to the products apart.", "values": [{"quantity": "barrier", "definition": "The energy of saddle 2 less that of the adsorbed complex. It's the path's largest rise from a minimum to a later saddle. The path itself starts 0.15 eV above the latter, and no barrier between those two was calculated.", "eV": {"r²SCAN+rVV10": 0.6, "HSE06-D3(BJ)": 0.61, "rev-vdW-DF2": 0.59, "RPBE": 0.75, "ωB97M-V": 0.64}, "agreement": "The slab's 4 methods with dispersion span 0.05 eV, or 8% of r²SCAN+rVV10's value.", "zero_point_term_to_add_eV": {"r²SCAN+rVV10": -0.03}}, {"quantity": "saddle's energy from the gas", "definition": "The energy of saddle 2 less that of the reactants apart. It's negative where the saddle lies below the gas's level.", "eV": {"r²SCAN+rVV10": -0.05, "HSE06-D3(BJ)": 0.0, "rev-vdW-DF2": 0.14, "RPBE": 1.23, "ωB97M-V": 0.05}, "agreement": "The slab's 4 methods with dispersion disagree on the sign, and span 0.19 eV. RPBE, without dispersion, has the opposite sign to r²SCAN+rVV10.", "zero_point_term_to_add_eV": {"r²SCAN+rVV10": 0.01}}, {"quantity": "reverse barrier", "definition": "The energy of saddle 2 less that of the path's end. It's the largest such rise on the way back from the path's end.", "eV": {"r²SCAN+rVV10": 0.91, "HSE06-D3(BJ)": 0.87, "rev-vdW-DF2": 0.87, "RPBE": 0.94, "ωB97M-V": 0.93}, "agreement": "The slab's 4 methods with dispersion span 0.06 eV, or 7% of r²SCAN+rVV10's value.", "zero_point_term_to_add_eV": {"r²SCAN+rVV10": -0.02}}, {"quantity": "largest rise", "definition": "Each method's own largest rise from one state to a later one, between the reactants and the products, among the states that it calculated. In r²SCAN+rVV10 it's from the path's end to the products apart.", "eV": {"r²SCAN+rVV10": 0.87, "HSE06-D3(BJ)": 0.83, "rev-vdW-DF2": 0.62, "RPBE": 1.23, "ωB97M-V": 0.83}, "agreement": "The slab's 4 methods with dispersion span 0.25 eV, or 29% of r²SCAN+rVV10's value.", "zero_point_term_to_add_eV": {"r²SCAN+rVV10": -0.04}}, {"quantity": "adsorption energy", "definition": "The energy of the adsorbed complex less that of the reactants apart. It's negative where the gas binds, before it reacts. Only places near the reacting sites were searched.", "eV": {"r²SCAN+rVV10": -0.65, "HSE06-D3(BJ)": -0.61, "rev-vdW-DF2": -0.45, "RPBE": 0.48, "ωB97M-V": -0.59}, "agreement": "The slab's 4 methods with dispersion agree on the sign, and span 0.20 eV, or 31% of r²SCAN+rVV10's value. RPBE, without dispersion, has the opposite sign to r²SCAN+rVV10.", "zero_point_term_to_add_eV": {"r²SCAN+rVV10": 0.04}}, {"quantity": "reaction energy", "definition": "The energy of the products apart less that of the reactants apart. It's negative where the step releases energy. The surface after was relaxed from this path's end, and may not be in its lowest form.", "eV": {"r²SCAN+rVV10": -0.09, "HSE06-D3(BJ)": -0.04, "rev-vdW-DF2": -0.12, "RPBE": 0.01, "ωB97M-V": -0.05}, "agreement": "The slab's 4 methods with dispersion agree on the sign, and span 0.08 eV.", "zero_point_term_to_add_eV": {"r²SCAN+rVV10": -0.02}}, {"quantity": "reaction energy before anything leaves", "definition": "The energy of the path's end less that of the reactants apart.", "eV": {"r²SCAN+rVV10": -0.96, "HSE06-D3(BJ)": -0.86, "rev-vdW-DF2": -0.74, "RPBE": 0.29, "ωB97M-V": -0.87}, "agreement": "The slab's 4 methods with dispersion agree on the sign, and span 0.22 eV, or 23% of r²SCAN+rVV10's value. RPBE, without dispersion, has the opposite sign to r²SCAN+rVV10.", "zero_point_term_to_add_eV": {"r²SCAN+rVV10": 0.03}}, {"quantity": "desorption energy of what leaves", "definition": "The energy of the products apart less that of the path's end. It includes the surface's relaxation afterwards, and no barrier to it was searched for.", "eV": {"r²SCAN+rVV10": 0.87, "HSE06-D3(BJ)": 0.83, "rev-vdW-DF2": 0.62, "RPBE": -0.29, "ωB97M-V": 0.83}, "agreement": "The slab's 4 methods with dispersion agree on the sign, and span 0.25 eV, or 29% of r²SCAN+rVV10's value. RPBE, without dispersion, has the opposite sign to r²SCAN+rVV10.", "zero_point_term_to_add_eV": {"r²SCAN+rVV10": -0.04}}, {"quantity": "reaction energy once the surface has settled", "definition": "The same equation's energy, with the surface after in the lowest form that a separate search found for the ligand on that atom. It was relaxed by DFT, at a cutoff of 570 eV throughout, and no path to it was calculated. This record's doubts don't cover that form. In that form the metal atom has moved by 4.3 Å, and the value includes that. In that form, 1 of the surface's own O has changed site. That state's energy includes this, on which the methods can differ much.", "eV": {"r²SCAN+rVV10": -0.63, "rev-vdW-DF2": -0.61, "RPBE": -0.73, "HSE06-D3(BJ)": -0.59, "ωB97M-V": -0.56}, "agreement": "The slab's 4 methods with dispersion agree on the sign, and span 0.07 eV, or 11% of r²SCAN+rVV10's value. RPBE, without dispersion, has the same sign as r²SCAN+rVV10."}], "rate_constants": {"about": "log₁₀ of rates in s⁻¹ over one saddle at one site, by harmonic transition-state theory. Each takes its method's energies, and r²SCAN+rVV10's quantum vibrations of the atoms that the zero-point terms cover, with those under 50 cm⁻¹ raised to that. The spread is that of the methods with dispersion. It isn't the whole error, since tunnelling, other paths, anharmonic motion and the other atoms' entropy are left out. None is given where a barrier is too low for the theory, or from a molecule that the method binds by under 3kT. They haven't been checked against measurements, and aren't rates of growth or etching.", "tables": [{"of": "From the gas over saddle 2. It's for a free site and an ideal gas at 1 Torr, and holds while adsorbed molecules mostly desorb again. None is given where they would mostly fill the site.", "rates": [{"celsius": 150, "log10_per_second": {"r²SCAN+rVV10": 0.4, "HSE06-D3(BJ)": -0.2, "rev-vdW-DF2": -1.9, "RPBE": -14.9, "ωB97M-V": -0.8}, "spread_in_decades": 2.3}, {"celsius": 250, "log10_per_second": {"r²SCAN+rVV10": 0.4, "HSE06-D3(BJ)": -0.1, "rev-vdW-DF2": -1.4, "RPBE": -12.0, "ωB97M-V": -0.6}, "spread_in_decades": 1.8}, {"celsius": 350, "log10_per_second": {"r²SCAN+rVV10": 0.4, "HSE06-D3(BJ)": 0.0, "rev-vdW-DF2": -1.1, "RPBE": -9.9, "ωB97M-V": -0.4}, "spread_in_decades": 1.5}]}, {"of": "From the adsorbed complex over saddle 2. The molecule can desorb instead, so this doesn't rank gases by how readily they react. Another stretch of the step rises by more than this barrier, so the whole step can be slower.", "rates": [{"celsius": 150, "log10_per_second": {"r²SCAN+rVV10": 5.6, "HSE06-D3(BJ)": 5.4, "rev-vdW-DF2": 5.7, "RPBE": null, "ωB97M-V": 5.1}, "spread_in_decades": 0.6}, {"celsius": 250, "log10_per_second": {"r²SCAN+rVV10": 6.9, "HSE06-D3(BJ)": 6.7, "rev-vdW-DF2": 7.0, "RPBE": null, "ωB97M-V": 6.5}, "spread_in_decades": 0.5}, {"celsius": 350, "log10_per_second": {"r²SCAN+rVV10": 7.8, "HSE06-D3(BJ)": 7.6, "rev-vdW-DF2": 7.9, "RPBE": null, "ωB97M-V": 7.4}, "spread_in_decades": 0.5}]}, {"of": "Backwards from the path's end over saddle 2. The molecule can desorb instead, so this doesn't rank gases by how readily they react.", "rates": [{"celsius": 150, "log10_per_second": {"r²SCAN+rVV10": 1.7, "HSE06-D3(BJ)": 2.2, "rev-vdW-DF2": 2.1, "RPBE": null, "ωB97M-V": 1.5}, "spread_in_decades": 0.7}, {"celsius": 250, "log10_per_second": {"r²SCAN+rVV10": 3.8, "HSE06-D3(BJ)": 4.2, "rev-vdW-DF2": 4.1, "RPBE": null, "ωB97M-V": 3.6}, "spread_in_decades": 0.6}, {"celsius": 350, "log10_per_second": {"r²SCAN+rVV10": 5.1, "HSE06-D3(BJ)": 5.5, "rev-vdW-DF2": 5.4, "RPBE": null, "ωB97M-V": 5.0}, "spread_in_decades": 0.5}]}]}, "states": {"about": "All of these are r²SCAN+rVV10's, unless a key names another method. An atom's number is its place in the cell, and a bonded neighbour is any atom within about 1.3 times the sum of the covalent radii, which at a saddle can be a mere contact. Energies count from the surface before the step, with any arriving gas far away. An imaginary wavenumber is from DFT's curvature along a direction that the optimiser's model gave, so its size is a lower limit. Stiff vibrations are the harmonic ones above 1300 cm⁻¹, of the atoms around the reacting bonds alone. A slab's gap and edges are those of the whole thin slab at its k-points, surface states and underside included, so they aren't the material's own. Where a molecule has no bound empty level, its LUMO is a state of its box. The dipole is the whole cell's, and is positive where its positive end is on top.", "in_order": [{"state": "the surface before the step", "is": "a minimum", "lengths_Å": {"F139–Zn131": 1.92}, "bonded_neighbours_Å": {"Zn131": "F139 1.92, F144 1.94, F122 2.08, F107 2.23, O117 2.01", "F139": "Zn131 1.92, Zn136 1.95"}, "bader_charges_e": {"Zn131": 1.46, "F139": -0.74}, "gap_eV": {"r²SCAN+rVV10": 1.79, "HSE06-D3(BJ)": 3.08}, "band_edges_from_the_vacuum_eV": {"r²SCAN+rVV10": {"highest_filled": -7.93, "lowest_empty": -6.14}, "HSE06-D3(BJ)": {"highest_filled": -8.88, "lowest_empty": -5.8}}, "dipole_e_Å": -0.04}, {"state": "the arriving gas", "is": "a molecule of SiC₂H₇Cl", "lengths_Å": {"Si145–H146": 1.48}, "bonded_neighbours_Å": {"Si145": "H146 1.48, C148 1.86, C152 1.86, Cl147 2.07", "H146": "Si145 1.48"}, "bader_charges_e": {"Si145": 2.92, "H146": -0.7}, "homo_lumo_gap_eV": {"r²SCAN+rVV10": 7.35, "HSE06-D3(BJ)": 7.63}}, {"state": "the adsorbed complex", "is": "a minimum off the path, the lowest that was found with the gas whole, which may lie at another site", "energy_eV": -0.65, "lengths_Å": {"Si145–H146": 1.52, "H146–Zn132": 1.96, "Si145–Zn132": 3.19}, "bonded_neighbours_Å": {"Zn132": "F140 1.95, F142 1.97, F121 2.11, F108 2.27, O119 2.03", "Si145": "H146 1.52, C148 1.84, C152 1.85, Cl147 2.07", "H146": "Si145 1.52"}, "bader_charges_e": {"Zn132": 1.43, "Si145": 2.91, "H146": -0.68, "sum over the atoms from the gas": 0.1}, "gap_eV": {"r²SCAN+rVV10": 1.8, "HSE06-D3(BJ)": 3.08}, "dipole_e_Å": 0.34}, {"state": "the path's start", "is": "a minimum", "energy_eV": -0.49, "lengths_Å": {"H146–Zn131": 1.96, "Si145–F139": 2.89, "Si145–H146": 1.51, "F139–Zn131": 1.98}, "other_bonds_since_the_reactants": "F105–Zn135, F108–Zn134 and Zn129–Cl147 formed, and F105–Zn129 and F108–Zn132 parted"}, {"state": "saddle 1", "is": "a saddle", "energy_eV": -0.26, "lengths_Å": {"H146–Zn131": 1.79, "Si145–F139": 1.97, "Si145–H146": 1.54, "F139–Zn131": 2.41}, "angles_deg": {"Si145–H146–Zn131": 123, "F139–Zn131–H146": 61, "H146–Si145–F139": 77, "Zn131–F139–Si145": 83}, "imaginary_wavenumber_per_cm": 67, "bonded_neighbours_Å": {"Zn131": "H146 1.79, F144 1.94, F122 2.06, F107 2.13, O117 2.01, Si145 2.92", "F139": "Si145 1.97, Zn136 1.98", "Si145": "H146 1.54, C152 1.84, C148 1.85, F139 1.97, Cl147 2.28, Zn131 2.92", "H146": "Si145 1.54, Zn131 1.79"}, "bader_charges_e": {"Zn131": 1.4, "F139": -0.83, "Si145": 2.91, "H146": -0.66}, "gap_eV": {"r²SCAN+rVV10": 1.8, "HSE06-D3(BJ)": 3.08}, "dipole_e_Å": 0.31, "other_bonds_since_the_reactants": "F105–Zn135 and Zn129–Cl147 formed, and F105–Zn129 and F108–Zn132 parted"}, {"state": "intermediate 1", "is": "a minimum", "energy_eV": -0.28, "lengths_Å": {"H146–Zn131": 1.75, "Si145–F139": 1.79, "Si145–H146": 1.56, "F139–Zn131": 2.87}, "other_bonds_since_the_reactants": "F105–Zn135, F108–Zn134 and Zn129–Cl147 formed, and F105–Zn129 and F108–Zn132 parted"}, {"state": "saddle 2", "is": "a saddle", "energy_eV": -0.05, "lengths_Å": {"H146–Zn131": 1.59, "Si145–F139": 1.73, "Si145–H146": 1.87, "F139–Zn131": 3.03}, "angles_deg": {"Si145–H146–Zn131": 140, "F139–Zn131–H146": 42, "H146–Si145–F139": 72, "Zn131–F139–Si145": 81}, "imaginary_wavenumber_per_cm": 94, "bonded_neighbours_Å": {"Zn131": "H146 1.59, F144 1.94, F122 2.11, O117 1.98", "F139": "Si145 1.73, Zn136 1.96", "Si145": "F139 1.73, C152 1.84, C148 1.85, H146 1.87, Cl147 2.15", "H146": "Zn131 1.59, Si145 1.87"}, "bader_charges_e": {"Zn131": 1.23, "F139": -0.87, "Si145": 2.96, "H146": -0.46}, "gap_eV": {"r²SCAN+rVV10": 1.82, "HSE06-D3(BJ)": 2.85}, "dipole_e_Å": 0.28}, {"state": "the path's end", "is": "a minimum", "energy_eV": -0.96, "lengths_Å": {"H146–Zn131": 1.56, "Si145–F139": 1.65, "Si145–H146": 3.46, "F139–Zn131": 3.35}, "bonded_neighbours_Å": {"Zn131": "H146 1.56, F144 1.91, F122 2.10, O117 1.97", "F139": "Si145 1.65, Zn136 2.08", "Si145": "F139 1.65, C148 1.83, C152 1.84, Cl147 2.05", "H146": "Zn131 1.56, Zn112 1.78"}, "bader_charges_e": {"Zn131": 1.18, "F139": -0.88, "Si145": 3.06, "H146": -0.35}, "gap_eV": {"r²SCAN+rVV10": 1.85, "HSE06-D3(BJ)": 3.12}, "dipole_e_Å": 0.66, "other_bonds_since_the_reactants": "F107–Zn136 and Zn112–H146 formed, and F107–Zn131 parted"}, {"state": "the surface after the step", "is": "a minimum", "lengths_Å": {"H146–Zn131": 1.57}, "stiff_vibrations_per_cm": [1685], "bonded_neighbours_Å": {"Zn131": "H146 1.57, F144 1.91, F122 2.16, O117 1.98", "H146": "Zn131 1.57"}, "bader_charges_e": {"Zn131": 1.17, "H146": -0.37}, "gap_eV": {"r²SCAN+rVV10": 1.84, "HSE06-D3(BJ)": 3.11}, "band_edges_from_the_vacuum_eV": {"r²SCAN+rVV10": {"highest_filled": -7.82, "lowest_empty": -5.99}, "HSE06-D3(BJ)": {"highest_filled": -8.75, "lowest_empty": -5.64}}, "dipole_e_Å": 0.06, "other_bonds_since_the_reactants": "F107–Zn136 formed, and F107–Zn131 parted"}, {"state": "the leaving gas", "is": "a molecule of SiC₂H₆ClF", "lengths_Å": {"Si145–F139": 1.6}, "bonded_neighbours_Å": {"F139": "Si145 1.60", "Si145": "F139 1.60, C152 1.84, C148 1.84, Cl147 2.06"}, "bader_charges_e": {"F139": -0.87, "Si145": 3.08}, "homo_lumo_gap_eV": {"r²SCAN+rVV10": 7.42, "HSE06-D3(BJ)": 7.71}}]}, "structures": {"about": "Positions in Å of the reacting groups and the atoms that hold them, with the vacuum along +z. The minima and saddles are r²SCAN+rVV10's. The slab is periodic in its plane, so two bonded atoms may be printed a cell apart.", "the path's start": "F107 -1.08 4.83 15.90; Zn112 -2.95 5.58 16.08; O117 0.61 7.19 16.31; F122 1.85 4.49 16.83; Zn129 -3.98 8.57 17.81; Zn131 0.20 5.59 17.52; Zn136 -1.34 2.30 17.66; F139 -0.61 3.97 18.31; F144 1.23 6.60 18.84; Si145 -1.86 5.98 19.97; H146 -1.34 6.19 18.57; Cl147 -2.82 7.83 20.18; C148 -3.11 4.62 20.08; H149 -3.80 4.82 20.90; H150 -3.68 4.53 19.16; H151 -2.60 3.68 20.27; C152 -0.50 5.89 21.21; H153 0.09 4.99 21.03; H154 0.16 6.75 21.16; H155 -0.93 5.82 22.22", "saddle 1": "F107 -1.06 4.71 15.98; Zn112 -2.94 5.55 16.05; O117 0.61 7.26 16.25; F122 1.76 4.51 16.83; Zn129 -3.89 8.49 17.93; Zn131 0.18 5.69 17.42; Zn136 -1.41 2.24 17.70; F139 -0.86 3.90 18.64; F144 1.22 6.60 18.77; Si145 -1.76 5.38 19.58; H146 -1.40 5.99 18.22; Cl147 -2.74 7.42 19.85; C148 -3.23 4.31 19.93; H149 -3.83 4.77 20.71; H150 -3.86 4.17 19.05; H151 -2.88 3.34 20.27; C152 -0.52 5.52 20.94; H153 0.08 4.61 21.01; H154 0.14 6.37 20.81; H155 -1.07 5.65 21.88", "saddle 2": "F107 -1.13 4.48 15.96; Zn112 -2.90 5.44 16.13; O117 0.64 7.26 16.25; F122 1.74 4.58 16.88; Zn129 -4.19 8.32 17.57; Zn131 0.19 5.84 17.56; Zn136 -1.49 2.13 17.58; F139 -1.40 3.61 18.85; F144 1.36 6.72 18.84; Si145 -1.93 4.93 19.85; H146 -1.21 5.66 18.29; Cl147 -2.83 6.88 19.75; C148 -3.40 3.99 20.49; H149 -3.85 4.52 21.33; H150 -4.17 3.89 19.72; H151 -3.10 2.99 20.80; C152 -0.52 5.12 21.02; H153 -0.06 4.15 21.22; H154 0.25 5.80 20.64; H155 -0.90 5.53 21.96", "the path's end": "F107 -1.33 3.85 15.89; Zn112 -2.70 5.44 16.33; O117 0.66 7.37 16.18; F122 1.68 4.63 16.81; Zn129 -4.29 8.41 17.46; Zn131 0.14 5.92 17.40; Zn136 -1.51 2.24 17.40; F139 -1.85 3.66 18.89; F144 1.15 6.76 18.78; Si145 -2.59 3.97 20.33; H146 -1.38 5.57 17.52; Cl147 -3.05 5.96 20.20; C148 -4.10 2.95 20.45; H149 -4.63 3.19 21.38; H150 -4.80 3.15 19.64; H151 -3.84 1.89 20.46; C152 -1.28 3.69 21.58; H153 -0.97 2.64 21.57; H154 -0.41 4.31 21.38; H155 -1.64 3.93 22.58"}, "notes_on_the_results": {"doubts": ["By the path's start, F108–Zn134 formed, and F108–Zn132 parted too. The equation doesn't show that, and the energies include it.", "This path leaves the surface 0.54 eV above its lowest form, so its reaction energy, and any rise to its products, overstate what the exchange has to cost once the metal atom can move."]}, "run_times": ["search for a molecule's low forms with the learned potential OrbMol-v2, 2 runs (11 atoms): 16 to 19 s each on 8 vCPUs (AMD EPYC).", "search for the step's paths with the learned potential PET-MAD and D3(BJ) (155 atoms): 6,930 s on 16 vCPUs (AMD EPYC).", "r²SCAN+rVV10 relaxation, with the learned potential PET-MAD choosing the steps, 14 runs (144 to 155 atoms): 44 to 192 s each on 16 vCPUs (AMD EPYC, AMD EPYC 9755, Intel Xeon).", "r²SCAN+rVV10 single point, with a search for lower electronic states, 19 runs (144 to 155 atoms): 68 to 301 s each on 16 vCPUs (AMD EPYC, AMD EPYC 9755, Intel Xeon).", "r²SCAN+rVV10 relaxation of a molecule in the DFT code, with the learned potential PET-MAD choosing the steps, 3 runs (11 atoms): 21 to 74 s each on 8 vCPUs (AMD EPYC, Intel Xeon).", "r²SCAN+rVV10 single point of a molecule in the DFT code, with a search for lower electronic states, 5 runs (11 atoms): 28 to 118 s each on 8 vCPUs (AMD EPYC, Intel Xeon).", "r²SCAN+rVV10 search for saddles and their ends in the DFT code, with the learned potential PET-MAD choosing the steps (155 atoms): 2,388 s on 16 vCPUs (AMD EPYC).", "rev-vdW-DF2 single point of a molecule in the DFT code, with a search for lower electronic states, 4 runs (11 atoms): 27 to 103 s each on 8 vCPUs (AMD EPYC, Intel Xeon).", "RPBE single point of a molecule in the DFT code, with a search for lower electronic states, 4 runs (11 atoms): 12 to 47 s each on 8 vCPUs (AMD EPYC, Intel Xeon).", "HSE06-D3(BJ) single point of a molecule in the DFT code, with a search for lower electronic states, 4 runs (11 atoms): 26 to 111 s each on 8 vCPUs (AMD EPYC, Intel Xeon).", "ωB97M-V single point of a molecule in the DFT code, with a search for lower electronic states, 2 runs (11 atoms): 90 to 267 s each on 8 vCPUs (AMD EPYC, Intel Xeon).", "rev-vdW-DF2 single point, with a search for lower electronic states, 3 runs (144 atoms): 48 to 150 s each on 16 vCPUs (AMD EPYC, AMD EPYC 9755).", "RPBE single point, with a search for lower electronic states, 3 runs (144 atoms): 33 to 103 s each on 16 vCPUs (AMD EPYC, AMD EPYC 9755).", "HSE06-D3(BJ) single point, with a search for lower electronic states, 2 runs (144 atoms): 15 to 18 s each on one H100.", "ωB97M-V single point, with a search for lower electronic states, 2 runs (144 atoms): 29 to 35 s each on one H100.", "rev-vdW-DF2 single points on 5 structures in the DFT code, with a search for lower electronic states (155 atoms): 457 s on 16 vCPUs (Intel Xeon).", "RPBE single points on 5 structures in the DFT code, with a search for lower electronic states (155 atoms): 541 s on 16 vCPUs (AMD EPYC 9755).", "HSE06-D3(BJ) single points on 5 structures in the DFT code, with a search for lower electronic states (155 atoms): 2,611 s on 16 vCPUs (Intel Xeon).", "ωB97M-V single points on 5 structures in the DFT code, with a search for lower electronic states (155 atoms): 6,460 s on 16 vCPUs (AMD EPYC).", "r²SCAN+rVV10 force constants by finite differences in the DFT code, 6 runs (144 to 155 atoms): 563 to 2,696 s each on 16 vCPUs (AMD EPYC, Intel Xeon).", "r²SCAN+rVV10 force constants by finite differences in the DFT code, 2 runs (11 atoms): 246 to 915 s each on 8 vCPUs (AMD EPYC, Intel Xeon).", "search for bound states with the learned potential PET-MAD and D3(BJ) (155 atoms): 348 s on 16 vCPUs (AMD EPYC).", "search for low forms with the learned potential PET-MAD and D3(BJ), 4 runs (141 to 144 atoms): 908 to 4,819 s each on 16 vCPUs (AMD EPYC, Intel Xeon).", "search for low forms with the learned potential PET-MAD and D3(BJ) (144 atoms): 1,918 s on 32 vCPUs (AMD EPYC).", "HSE06-D3(BJ) single point, with a search for lower electronic states (144 atoms): 15 s on one H200.", "ωB97M-V single point, with a search for lower electronic states (144 atoms): 29 s on one H200.", "r²SCAN+rVV10 relaxation of a molecule in the DFT code, with the learned potential OrbMol-v2 choosing the steps, 2 runs (11 atoms): 19 to 21 s each on 16 vCPUs (AMD EPYC).", "a run of the DFT code that needed more memory, 2 runs (11 atoms): 24 to 52 s each on 8 vCPUs (AMD EPYC).", "ωB97M-V single point of a molecule in the DFT code, with a search for lower electronic states (11 atoms): 19 s on one H100.", "ωB97M-V single point of a molecule in the DFT code, with a search for lower electronic states (11 atoms): 19 s on one H200."]}